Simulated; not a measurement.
{"material": "anatase TiO₂ with 2 Si for Ti in 8 formula units, with its cations in a quasi-random order, stress-free", "wanted": "its permittivity, soft modes and gap, as a capacitor's dielectric", "series": ["anatase TiO₂ with 2 M for Ti in 8 formula units, with its cations in a quasi-random order, stress-free: M changes", "anatase TiO₂ with n times 1 Si for Ti, with its cations in a quasi-random order, stress-free: the share changes"], "method": "Plane-wave PAW DFT in VASP 6.6.1 (a patched build, r10), at 0 K and without spin, in a neutral periodic cell, Ti₆Si₂O₁₆. It has a cutoff of 600 eV, mostly the GW potentials, a correction for Pulay stress, and 8 k-points, moved a quarter of a step off Γ. Its cations' order is the one in that cell whose pair correlations are nearest to a random alloy's. The learned potential PET-MAD searched for distortions from 34 shaken starts, and PBEsol relaxed its lowest 2 minima and went on from the lowest. Each functional relaxed the atoms and the lattice itself, and went on downhill wherever a vibration at Γ was unstable, alone or with a strain, whose stiffness was taken from the learned potential. So only distortions with this cell's period were tried. Force constants are by central differences: along all 69 directions in PBEsol, and along the soft and polar ones (13 in r²SCAN+rVV10 and 13 in the LDA) in the others, with PBEsol's between the rest. Optical permittivities and Born charges are by perturbation theory, which VASP doesn't have for meta-GGAs. So each permittivity that is labelled r²SCAN+rVV10 has that functional's structure and forces, but PBEsol's optical part and Born charges on that structure. For fields of 1 MV/cm, the atoms are relaxed at fixed strain under the field's forces on their zero-field Born charges, with the symmetry that the field leaves. Gaps are on a finer mesh through Γ. A hybrid's is for the r²SCAN+rVV10 structure, as PBEsol's gap there plus the hybrid's change from it on a coarse mesh. The dielectric-dependent hybrid is PBE0 with its share of exact exchange set to 1 over PBEsol's mean optical permittivity there.", "definitions": "Permittivities are relative and at fixed strain, for one domain with classical ions at 0 K, and have no part from moving walls, hopping defects or carriers. a, b and c are the conventional axes of the ideal anatase structure, as this cell deforms them. Where it shears them, values along a, b and c are along the three perpendicular directions that lie nearest to them. A mean is a third of the trace. A numerical range is for every force constant being 0.1 eV/Å² stiffer or softer, and a permittivity is given as over a value where a direction that carries a dipole is too flat to resolve. The permittivity between two fields is the change in electric displacement over the change in field, each applied to the relaxed cell. An axis's soft mode is the lowest transverse vibration that gives at least a tenth of the ions' permittivity along it, or else the one that gives most. Where several give about a tenth, a slight change in the forces can change which that is. A negative frequency is an imaginary one. A polar distortion is one that allows a polarisation which the ions on their ideal sites wouldn't, and may be only a dopant's off-centring. Shifts are from the nearest ideal sites, less the anions' mean shift. Their polarisation has no part from the electrons, and includes that of the atoms that move around a dopant or vacancy, which isn't ferroelectricity. Space groups hold within 0.012 Å, and coordinations are Hoppe's effective ones. A cell's framework is the bonds of the cations on Ti's sites, up to 1.3 times each one's mean length. The cell counts as its phase while it keeps most of the ideal framework's bonds, gains few others, and keeps roughly its shape, so it may be tilted, distorted, or rebuilt around a dopant.", "known_errors": ["Against measurements, where the first method is judged by marks that were set beforehand. In these checks alone, a cell with any polar distortion counts as having a 1/ε of 0, since none of the measured crystals is ferroelectric.", "1/ε of rutile, anatase, SnO₂ and GeO₂ at room temperature, in r²SCAN+rVV10, PBEsol and the LDA: 7 values are off by a mean 27%, 31% and 21%, or with signs −23%, −31% and −19% (mark 20%). That misses.", "1/ε of rutile, titanates and BaZrO₃ under 50 K, in r²SCAN+rVV10, PBEsol and the LDA: 6 values are off by a mean 32%, 49% and 31%, or with signs −27%, −49% and −2.7% (mark 20%). That misses.", "1/ε between undoped oxides or their axes, in r²SCAN+rVV10, PBEsol and the LDA: 20 changes are off by 23%, 24% and 26% of their mean size (mark 50%); the sign is right in 20, 20 and 20 of 20 (mark 80%). That passes. Scored again afterwards, with each polar cell's own permittivity: 20 changes are off by 24%, 26% and 26% of their mean size; the sign is right in 20, 19 and 20 of 20.", "1/ε with doping or alloying, in rutile, perovskites and MgO, where Al in rutile has only a sign, in r²SCAN+rVV10, PBEsol and the LDA: 7 changes are off by 132%, 122% and 136% of their mean size (mark 50%); the sign is right in 8, 5 and 7 of 10 (mark 80%). That misses. Scored again afterwards, with each polar cell's own permittivity: 7 changes are off by 62%, 72% and 63% of their mean size; the sign is right in 8, 6 and 7 of 10.", "SrTiO₃'s permittivity between ±1 MV/cm at room temperature, from a fit that is probably extrapolated, and which of two directions in rutile a field lowers more, in r²SCAN+rVV10, PBEsol and the LDA: 1 value is off by 39%, 54% and 17%, or with signs 39%, 54% and 17% (mark 30%); the sign is right in 1, 1 and 1 of 1 (mark 100%). That misses.", "Undoped oxides' soft modes at room temperature, in r²SCAN+rVV10, PBEsol and the LDA: 11 values are off by a mean 17%, 27% and 15%, or with signs −14%, −27% and −9% (mark 15%). That misses.", "Undoped oxides' lattice constants at room temperature, in r²SCAN+rVV10, PBEsol and the LDA: 12 values are off by a mean 0.2%, 0.3% and 1.2%, or with signs −0.2%, −0.3% and −1.2% (mark 0.5%). That passes.", "Undoped oxides' optical permittivity, which for the first method is PBEsol's on its structure, in r²SCAN+rVV10, PBEsol and the LDA: 7 values are off by a mean 15%, 16% and 15%, or with signs 15%, 16% and 15% (mark 10%). That misses.", "Undoped oxides' gaps, mostly optical ones, in HSE06, the dielectric-dependent hybrid, r²SCAN+rVV10, PBEsol and the LDA: 18 values are off by a mean 8%, 6%, 29%, 42% and 40%, or with signs −2.6%, 3.0%, −29%, −42% and −40% (mark 10%); 11 changes are off by 38%, 20%, 38%, 48% and 43% of their mean size (mark 50%); the sign is right in 10, 11, 10, 9 and 10 of 11 (mark 80%). That passes.", "A ferroelectric cell's permittivity is that of one frozen domain. So a dopant or strain that makes it more polar can lower it here, and yet raise it at room temperature, by bringing the Curie point nearer. No such permittivity has a check against measurements.", "A finer k-mesh moved a soft mode's force constant by up to 0.1 eV/Å² in rutile, anatase and SrTiO₃, which is about 3% of a permittivity of 100, and 30% of one of 1,000. Equivalent axes can differ by as much. Four cases were repeated whole on finer meshes, which moved their gaps by under 1%.", "In the first 63 repeats in Quantum ESPRESSO, with other potentials, PBEsol's 1/ε differed by a median 3%. Soft crystals differed more: KTaO₃'s permittivity was about 330 here and 2,500 there, and BaO's 109 and 75.", "A doped cell is one arrangement, and not an average over them. So the arrangement, and the cell's shape, can decide the sign of a change, and of a trend with the share.", "The learned potential slightly favours polar forms. Of the first 135 cells that were searched again from another seed, two ended lower, by 1 and 4 meV per formula unit. "], "static_permittivity_along_a_b_c": {"r²SCAN+rVV10": [32.5, 32.9, 22.3], "PBEsol": [34.2, 34.6, 23.8], "LDA": [30.5, 31.1, 22.6]}, "mean_static_permittivity": {"r²SCAN+rVV10": 29.2, "PBEsol": 30.9, "LDA": 28.1}, "principal_static_permittivities": {"r²SCAN+rVV10": [21.7, 32.5, 33.6], "PBEsol": [22.8, 34.2, 35.7], "LDA": [21.6, 30.5, 32.1]}, "optical_permittivity_along_a_b_c": {"PBEsol on the r²SCAN+rVV10 structure": [5.92, 6.0, 5.75], "PBEsol": [5.91, 5.98, 5.74], "LDA": [5.92, 5.98, 5.73]}, "along b (the most polarisable axis in PBEsol)": {"static_permittivity's_numerical_range": {"r²SCAN+rVV10": [32.6, 33.3], "PBEsol": [34.2, 35.1], "LDA": [30.7, 31.4]}, "permittivity_between_fields_of_±1_MV_per_cm": {"r²SCAN+rVV10": 32.9, "PBEsol": 34.6, "LDA": 31.0}, "polarisation_gained_in_each_field_uC_per_cm2": {"r²SCAN+rVV10": [2.83, 2.83], "PBEsol": [2.98, 2.98], "LDA": [2.66, 2.66]}, "energy_stored_in_each_field_J_per_cm3": {"r²SCAN+rVV10": [1.41, 1.41], "PBEsol": [1.49, 1.49], "LDA": [1.33, 1.33]}}, "soft_mode_along_a_b_c_per_cm": {"r²SCAN+rVV10": [160, 228, 223], "PBEsol": [159, 217, 212], "LDA": [180, 224, 224]}, "its_share_of_the_ions'_permittivity": {"r²SCAN+rVV10": [0.11, 0.26, 0.17], "PBEsol": [0.12, 0.29, 0.16], "LDA": [0.19, 0.25, 0.21]}, "the_cell's_lowest_and_highest_optical_vibration_per_cm": {"PBEsol": [66, 844]}, "gap_eV": {"r²SCAN+rVV10": 2.3, "PBEsol": 1.91, "LDA": 1.87, "HSE06": 3.49, "dielectric-dependent hybrid": 3.47}, "dielectric-dependent_hybrid's_share_of_exact_exchange": 0.17, "space_group": {"r²SCAN+rVV10": "C2/m", "PBEsol": "C2/m", "LDA": "C2/m"}, "a_b_c_A": {"r²SCAN+rVV10": [3.697, 3.697, 9.302], "PBEsol": [3.698, 3.698, 9.338], "LDA": [3.67, 3.671, 9.263]}, "angles_deg": {"r²SCAN+rVV10": [90.2, 90.0, 90.0], "PBEsol": [90.1, 90.0, 90.0], "LDA": [90.1, 90.0, 90.0]}, "volume_per_formula_unit_A3": {"r²SCAN+rVV10": 31.78, "PBEsol": 31.92, "LDA": 31.19}, "mean_polar_shift_of_Ti_along_a_b_c_A": {"r²SCAN+rVV10": [0.0, 0.0, 0.0], "PBEsol": [0.0, 0.0, 0.0], "LDA": [0.0, 0.0, 0.0]}, "what_explains_them_in_r²SCAN+rVV10": {"by_element": {"Ti": {"mean_bond_A": 1.936, "shortest_bond_A": 1.905, "coordination": 5.9, "largest_shift_A": 0.08, "mean_PBEsol_born_charge_along_a_b_c_e": [5.87, 6.05, 5.42]}, "Si": {"mean_bond_A": 1.799, "shortest_bond_A": 1.791, "coordination": 6.0, "largest_shift_A": 0.09, "mean_PBEsol_born_charge_along_a_b_c_e": [4.87, 4.85, 4.42]}, "O": {"largest_shift_A": 0.23, "mean_PBEsol_born_charge_along_a_b_c_e": [-2.81, -2.87, -2.59]}}, "framework's_bonds": {"ideal": 48, "lost": 0, "new": 0}, "valence_edge": {"over_the_mean_potential_at_the_oxygen_cores_eV": 122.74, "elements'_shares": {"O": 0.97}}, "conduction_edge": {"over_the_mean_potential_at_the_oxygen_cores_eV": 125.04, "elements'_shares": {"Ti": 0.98}}}, "changes": {"from": "anatase TiO₂, stress-free", "1000 over the mean static permittivity": {"r²SCAN+rVV10": 13.2, "PBEsol": 13.1, "LDA": 13.2, "methods_agree_on_the_sign": "yes"}, "the permittivity between fields of ±1 MV/cm along the most polarisable axis": {"r²SCAN+rVV10": -24.4, "PBEsol": -28.0, "LDA": -22.1, "methods_agree_on_the_sign": "yes"}, "the gap, in eV": {"r²SCAN+rVV10": -0.25, "PBEsol": -0.23, "LDA": -0.24, "HSE06": -0.2, "dielectric-dependent hybrid": -0.03, "methods_agree_on_the_sign": "yes"}}, "r²SCAN+rVV10_structure": {"cell_A": [[3.697, 3.697, -0.005], [3.697, -3.697, 0.005], [0.0, 0.012, -9.302]], "fractional_positions": {"Ti": "0.9971 0.4981 0.5082; 0.5019 0.0029 0.5082; 0.2529 0.2519 0.2418; 0.9997 0.0003 0.9931; 0.2503 0.7497 0.7569; 0.7481 0.7471 0.2418", "Si": "0.7459 0.2541 0.7590; 0.5041 0.4959 0.9910", "O": "0.9998 0.4993 0.2916; 0.9881 0.4916 0.7234; 0.9880 0.0120 0.7861; 0.5007 0.0002 0.2916; 0.2619 0.2584 0.0266; 0.2502 0.2507 0.4584; 0.5084 0.0119 0.7234; 0.9964 0.0036 0.1998; 0.2536 0.7464 0.5502; 0.2620 0.7380 0.9639; 0.5086 0.4914 0.7983; 0.7452 0.2548 0.5663; 0.7416 0.7381 0.0266; 0.7493 0.7498 0.4584; 0.7414 0.2586 0.9517; 0.5048 0.4952 0.1837"}}, "run_times": ["a search with the learned potential PET-MAD (24 atoms): 112 s on 16 vCPUs (AMD EPYC).", "PBEsol relaxation in VASP, 3 runs (24 atoms): 97 to 107 s each on 16 vCPUs (AMD EPYC).", "PBEsol forces on displaced atoms in VASP, 2 runs (24 atoms): 705 to 811 s each on 16 vCPUs (AMD EPYC).", "r²SCAN+rVV10 relaxation in VASP (24 atoms): 559 s on 16 vCPUs (Intel Xeon).", "PBEsol permittivity and Born charges by perturbation theory in VASP, 2 runs (24 atoms): 405 to 492 s each on 16 vCPUs (AMD EPYC).", "r²SCAN+rVV10 forces on displaced atoms in VASP, 2 runs (24 atoms): 653 to 716 s each on 16 vCPUs (AMD EPYC).", "r²SCAN+rVV10 relaxation under constant forces in VASP (24 atoms): 613 s on 16 vCPUs (AMD EPYC).", "r²SCAN+rVV10 levels on a fine mesh in VASP (24 atoms): 358 s on 16 vCPUs (AMD EPYC).", "PBEsol relaxation under constant forces in VASP (24 atoms): 80 s on 16 vCPUs (AMD EPYC).", "PBEsol levels on a fine mesh in VASP, 2 runs (24 atoms): 224 to 243 s each on 16 vCPUs (AMD EPYC).", "LDA relaxation in VASP (24 atoms): 116 s on 16 vCPUs (AMD EPYC).", "LDA forces on displaced atoms in VASP (24 atoms): 387 s on 16 vCPUs (AMD EPYC).", "LDA permittivity and Born charges by perturbation theory in VASP (24 atoms): 410 s on 16 vCPUs (AMD EPYC).", "LDA relaxation under constant forces in VASP (24 atoms): 73 s on 16 vCPUs (AMD EPYC).", "LDA levels on a fine mesh in VASP (24 atoms): 223 s on 16 vCPUs (AMD EPYC).", "HSE06 single point in VASP (24 atoms): 367 s on 32 vCPUs (Intel Xeon).", "dielectric-dependent hybrid single point in VASP (24 atoms): 503 s on 32 vCPUs (AMD EPYC)."]}